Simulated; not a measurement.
{"material": "amorphous B₀.₇Si₀.₃O₁.₆₅ on GaN", "family": "amorphous insulators on GaN and silicon carbide", "design": {"channel": "GaN", "host": "B", "guest": "Si", "share": 0.3, "nitrogen": 0}, "what": "one periodic stack of amorphous B₀.₇Si₀.₃O₁.₆₅ and GaN(0001), with two interfaces", "formula": "Ga120B34H18N120O90Si15", "method": "Quenched from the melt with the learned potential PET-MAD, and partly relaxed in r²SCAN with the channel's inner planes held. The barriers use this stack's line-up, HSE06 edges for the channel, and dielectric-dependent PBE0 edges for the vibrating glass. The channel is two mirrored halves, whose backs are capped with hydrogen and face each other across a gap.", "check_against_measurements": {"summary": "Barriers for holes were compared with 18 photoemission values from three groups, mostly of simple oxides on GaN. A change of insulator within one group's values was 0.63 eV off, against 1.03 eV for predicting no change, but among the metal oxides alone it was hardly better than predicting no change. Barriers for electrons failed the same check (1.6 eV off, no better than no change), and oxynitrides, the interface's own dipole and the other properties are unchecked.", "properties": {"barrier for holes": {"bar": "missed, with an error in a change of 0.63 eV, where 0.5 was allowed and predicting no change gives 1.03", "least_change_taken_as_resolved": "0.65 eV"}}, "failed": {"barrier for electrons": "an error in a change of 1.63 eV, against a bar of 0.50 and 1.60 for predicting no change"}}, "known_limit": "Against 12 measured cases on GaN and SiC, ten of this method's conduction edges were within about 0.8 eV, as often high as low. MgO's was about 3 eV too low, and that of an oxide of Al and Ti 1.5 eV too high. So a change in the barrier for electrons between insulators was no better than predicting none.", "caveats": ["By our own rule, a cell is partly crystallised if its cations' strongest Bragg peak is over half a perfect crystal's. Glassy ones have 0.15 to 0.4 of it, and some lie between.", "The hybrid's gaps of these glasses can miss those of real films by about 2 eV either way. Silica's is 9.9 eV against a measured 8.9 (Afanas'ev and Stesmans, 2000), and MgO's barriers on GaN are 2.3 eV for holes and 0.1 for electrons, against a measured 1.2 and 2.8 (Supardan and colleagues, 2019)."], "quench_ps": 13.8, "partly_crystallised": false, "strongest_bragg_peak_of_the_cations": 0.18, "barriers_ev": {"electrons": 4.244, "holes": 2.81}, "r2scan_gap_at_one_k_point_ev": 2.374, "largest_force_left_ev_angstrom": 0.103, "structure_from_learned_potential": {"lattice_angstrom": [[9.567, 5.524, 0.0], [-9.567, 5.524, 0.0], [0.0, 0.0, 48.145]], "sites_fractional": [["Ga", 0.0004, 0.4978, 0.5831], ["Ga", 0.169, 0.8356, 0.5815], ["Ga", 0.9894, 0.9825, 0.5848], ["Ga", 0.1639, 0.3256, 0.5798], ["Ga", 0.3325, 0.6602, 0.582], ["Ga", 0.3339, 0.1641, 0.5751], ["Ga", 0.5026, 0.4982, 0.581], ["Ga", 0.6655, 0.8278, 0.5837], ["Ga", 0.5054, 0.0022, 0.5845], ["Ga", 0.6713, 0.3343, 0.5847], ["Ga", 0.8364, 0.6749, 0.581], ["Ga", 0.8351, 0.1633, 0.5838], ["N", 0.1695, 0.6665, 0.5701], ["N", 0.3393, 0.9997, 0.569], ["N", 0.1657, 0.1605, 0.568], ["N", 0.332, 0.4956, 0.5686], ["N", 0.4976, 0.83, 0.571], ["N", 0.5029, 0.3312, 0.5692], ["N", 0.6634, 0.6623, 0.5679], ["N", 0.8308, 0.9959, 0.5698], ["N", 0.67, 0.1686, 0.5702], ["N", 0.8363, 0.5038, 0.5704], ["N", 0.0072, 0.8344, 0.5668], ["N", 0.0005, 0.3314, 0.5692], ["Ga", 0.1668, 0.6664, 0.5291], ["Ga", 0.3343, 0.9981, 0.5281], ["Ga", 0.1646, 0.1649, 0.5278], ["Ga", 0.3333, 0.4998, 0.5283], ["Ga", 0.5005, 0.8333, 0.5296], ["Ga", 0.5024, 0.3347, 0.5281], ["Ga", 0.6668, 0.6671, 0.5283], ["Ga", 0.8333, 0.9996, 0.5296], ["Ga", 0.6673, 0.1672, 0.5296], ["Ga", 0.8338, 0.5009, 0.5294], ["Ga", 0.0008, 0.8344, 0.5279], ["Ga", 0.999, 0.3327, 0.5288], ["N", 0.0, 0.5, 0.5155], ["N", 0.1667, 0.8333, 0.5155], ["N", 0.0, 0.0, 0.5155], ["N", 0.1667, 0.3333, 0.5155], ["N", 0.3333, 0.6667, 0.5155], ["N", 0.3333, 0.1667, 0.5155], ["N", 0.5, 0.5, 0.5155], ["N", 0.6667, 0.8333, 0.5155], ["N", 0.5, 0.0, 0.5155], ["N", 0.6667, 0.3333, 0.5155], ["N", 0.8333, 0.6667, 0.5155], ["N", 0.8333, 0.1667, 0.5155], ["Ga", 0.0, 0.5, 0.4749], ["Ga", 0.1667, 0.8333, 0.4749], ["Ga", 0.0, 0.0, 0.4749], ["Ga", 0.1667, 0.3333, 0.4749], ["Ga", 0.3333, 0.6667, 0.4749], ["Ga", 0.3333, 0.1667, 0.4749], ["Ga", 0.5, 0.5, 0.4749], ["Ga", 0.6667, 0.8333, 0.4749], ["Ga", 0.5, 0.0, 0.4749], ["Ga", 0.6667, 0.3333, 0.4749], ["Ga", 0.8333, 0.6667, 0.4749], ["Ga", 0.8333, 0.1667, 0.4749], ["N", 0.1667, 0.6667, 0.4616], ["N", 0.3333, 1.0, 0.4616], ["N", 0.1667, 0.1667, 0.4616], ["N", 0.3333, 0.5, 0.4616], ["N", 0.5, 0.8333, 0.4616], ["N", 0.5, 0.3333, 0.4616], ["N", 0.6667, 0.6667, 0.4616], ["N", 0.8333, 1.0, 0.4616], ["N", 0.6667, 0.1667, 0.4616], ["N", 0.8333, 0.5, 0.4616], ["N", 0.0, 0.8333, 0.4616], ["N", 1.0, 0.3333, 0.4616], ["Ga", 0.1667, 0.6667, 0.4209], ["Ga", 0.3333, 1.0, 0.4209], ["Ga", 0.1667, 0.1667, 0.4209], ["Ga", 0.3333, 0.5, 0.4209], ["Ga", 0.5, 0.8333, 0.4209], ["Ga", 0.5, 0.3333, 0.4209], ["Ga", 0.6667, 0.6667, 0.4209], ["Ga", 0.8333, 1.0, 0.4209], ["Ga", 0.6667, 0.1667, 0.4209], ["Ga", 0.8333, 0.5, 0.4209], ["Ga", 0.0, 0.8333, 0.4209], ["Ga", 1.0, 0.3333, 0.4209], ["N", 0.0, 0.5, 0.4076], ["N", 0.1667, 0.8333, 0.4076], ["N", 0.0, 0.0, 0.4076], ["N", 0.1667, 0.3333, 0.4076], ["N", 0.3333, 0.6667, 0.4076], ["N", 0.3333, 0.1667, 0.4076], ["N", 0.5, 0.5, 0.4076], ["N", 0.6667, 0.8333, 0.4076], ["N", 0.5, 0.0, 0.4076], ["N", 0.6667, 0.3333, 0.4076], ["N", 0.8333, 0.6667, 0.4076], ["N", 0.8333, 0.1667, 0.4076], ["Ga", 0.0, 0.5, 0.367], ["Ga", 0.1667, 0.8333, 0.367], ["Ga", 0.0, 0.0, 0.367], ["Ga", 0.1667, 0.3333, 0.367], ["Ga", 0.3333, 0.6667, 0.367], ["Ga", 0.3333, 0.1667, 0.367], ["Ga", 0.5, 0.5, 0.367], ["Ga", 0.6667, 0.8333, 0.367], ["Ga", 0.5, 0.0, 0.367], ["Ga", 0.6667, 0.3333, 0.367], ["Ga", 0.8333, 0.6667, 0.367], ["Ga", 0.8333, 0.1667, 0.367], ["N", 0.1667, 0.6667, 0.3537], ["N", 0.3333, 1.0, 0.3537], ["N", 0.1667, 0.1667, 0.3537], ["N", 0.3333, 0.5, 0.3537], ["N", 0.5, 0.8333, 0.3537], ["N", 0.5, 0.3333, 0.3537], ["N", 0.6667, 0.6667, 0.3537], ["N", 0.8333, 1.0, 0.3537], ["N", 0.6667, 0.1667, 0.3537], ["N", 0.8333, 0.5, 0.3537], ["N", 0.0, 0.8333, 0.3537], ["N", 1.0, 0.3333, 0.3537], ["H", 0.3333, 1.0, 0.3325], ["H", 0.1667, 0.1667, 0.3325], ["H", 0.3333, 0.5, 0.3325], ["H", 0.5, 0.8333, 0.3325], ["H", 0.6667, 0.6667, 0.3325], ["H", 0.6667, 0.1667, 0.3325], ["H", 0.8333, 0.5, 0.3325], ["H", 0.0, 0.8333, 0.3325], ["H", 1.0, 0.3333, 0.3325], ["Ga", 0.0036, 0.4981, 1.0], ["Ga", 0.1626, 0.8264, 0.0017], ["Ga", 0.9851, 0.9797, 0.0011], ["Ga", 0.1745, 0.3313, 0.9983], ["Ga", 0.3311, 0.6688, 0.0042], ["Ga", 0.3384, 0.1602, 0.9991], ["Ga", 0.483, 0.488, 0.0008], ["Ga", 0.6555, 0.8233, 0.9994], ["Ga", 0.4964, 0.9957, 0.001], ["Ga", 0.6643, 0.3429, 0.9978], ["Ga", 0.8271, 0.6633, 0.9975], ["Ga", 0.8314, 0.1695, 0.0007], ["N", 0.1637, 0.6634, 0.0162], ["N", 0.3291, 0.9932, 0.014], ["N", 0.1613, 0.1545, 0.0098], ["N", 0.3275, 0.5012, 0.0152], ["N", 0.4993, 0.8344, 0.0153], ["N", 0.4953, 0.3303, 0.0139], ["N", 0.6568, 0.656, 0.0122], ["N", 0.8258, 0.9948, 0.0116], ["N", 0.6618, 0.1706, 0.0121], ["N", 0.8372, 0.5011, 0.0124], ["N", 0.9965, 0.8252, 0.0146], ["N", 0.006, 0.3306, 0.0126], ["Ga", 0.1659, 0.6662, 0.0552], ["Ga", 0.3327, 0.999, 0.0541], ["Ga", 0.1665, 0.1653, 0.0529], ["Ga", 0.3328, 0.5001, 0.0549], ["Ga", 0.5003, 0.8339, 0.0549], ["Ga", 0.5002, 0.3331, 0.0539], ["Ga", 0.6657, 0.6649, 0.0532], ["Ga", 0.8319, 0.9992, 0.0535], ["Ga", 0.6655, 0.168, 0.0533], ["Ga", 0.8344, 0.5008, 0.0531], ["Ga", 0.9997, 0.8316, 0.0545], ["Ga", 0.0021, 0.3342, 0.0534], ["N", 0.0, 0.5, 0.0672], ["N", 0.1667, 0.8333, 0.0672], ["N", 0.0, 0.0, 0.0672], ["N", 0.1667, 0.3333, 0.0672], ["N", 0.3333, 0.6667, 0.0672], ["N", 0.3333, 0.1667, 0.0672], ["N", 0.5, 0.5, 0.0672], ["N", 0.6667, 0.8333, 0.0672], ["N", 0.5, 0.0, 0.0672], ["N", 0.6667, 0.3333, 0.0672], ["N", 0.8333, 0.6667, 0.0672], ["N", 0.8333, 0.1667, 0.0672], ["Ga", 0.0, 0.5, 0.1079], ["Ga", 0.1667, 0.8333, 0.1079], ["Ga", 0.0, 0.0, 0.1079], ["Ga", 0.1667, 0.3333, 0.1079], ["Ga", 0.3333, 0.6667, 0.1079], ["Ga", 0.3333, 0.1667, 0.1079], ["Ga", 0.5, 0.5, 0.1079], ["Ga", 0.6667, 0.8333, 0.1079], ["Ga", 0.5, 0.0, 0.1079], ["Ga", 0.6667, 0.3333, 0.1079], ["Ga", 0.8333, 0.6667, 0.1079], ["Ga", 0.8333, 0.1667, 0.1079], ["N", 0.1667, 0.6667, 0.1212], ["N", 0.3333, 1.0, 0.1212], ["N", 0.1667, 0.1667, 0.1212], ["N", 0.3333, 0.5, 0.1212], ["N", 0.5, 0.8333, 0.1212], ["N", 0.5, 0.3333, 0.1212], ["N", 0.6667, 0.6667, 0.1212], ["N", 0.8333, 1.0, 0.1212], ["N", 0.6667, 0.1667, 0.1212], ["N", 0.8333, 0.5, 0.1212], ["N", 0.0, 0.8333, 0.1212], ["N", 1.0, 0.3333, 0.1212], ["Ga", 0.1667, 0.6667, 0.1618], ["Ga", 0.3333, 1.0, 0.1618], ["Ga", 0.1667, 0.1667, 0.1618], ["Ga", 0.3333, 0.5, 0.1618], ["Ga", 0.5, 0.8333, 0.1618], ["Ga", 0.5, 0.3333, 0.1618], ["Ga", 0.6667, 0.6667, 0.1618], ["Ga", 0.8333, 1.0, 0.1618], ["Ga", 0.6667, 0.1667, 0.1618], ["Ga", 0.8333, 0.5, 0.1618], ["Ga", 0.0, 0.8333, 0.1618], ["Ga", 1.0, 0.3333, 0.1618], ["N", 0.0, 0.5, 0.1751], ["N", 0.1667, 0.8333, 0.1751], ["N", 0.0, 0.0, 0.1751], ["N", 0.1667, 0.3333, 0.1751], ["N", 0.3333, 0.6667, 0.1751], ["N", 0.3333, 0.1667, 0.1751], ["N", 0.5, 0.5, 0.1751], ["N", 0.6667, 0.8333, 0.1751], ["N", 0.5, 0.0, 0.1751], ["N", 0.6667, 0.3333, 0.1751], ["N", 0.8333, 0.6667, 0.1751], ["N", 0.8333, 0.1667, 0.1751], ["Ga", 0.0, 0.5, 0.2158], ["Ga", 0.1667, 0.8333, 0.2158], ["Ga", 0.0, 0.0, 0.2158], ["Ga", 0.1667, 0.3333, 0.2158], ["Ga", 0.3333, 0.6667, 0.2158], ["Ga", 0.3333, 0.1667, 0.2158], ["Ga", 0.5, 0.5, 0.2158], ["Ga", 0.6667, 0.8333, 0.2158], ["Ga", 0.5, 0.0, 0.2158], ["Ga", 0.6667, 0.3333, 0.2158], ["Ga", 0.8333, 0.6667, 0.2158], ["Ga", 0.8333, 0.1667, 0.2158], ["N", 0.1667, 0.6667, 0.2291], ["N", 0.3333, 1.0, 0.2291], ["N", 0.1667, 0.1667, 0.2291], ["N", 0.3333, 0.5, 0.2291], ["N", 0.5, 0.8333, 0.2291], ["N", 0.5, 0.3333, 0.2291], ["N", 0.6667, 0.6667, 0.2291], ["N", 0.8333, 1.0, 0.2291], ["N", 0.6667, 0.1667, 0.2291], ["N", 0.8333, 0.5, 0.2291], ["N", 0.0, 0.8333, 0.2291], ["N", 1.0, 0.3333, 0.2291], ["H", 0.3333, 1.0, 0.2503], ["H", 0.1667, 0.1667, 0.2503], ["H", 0.3333, 0.5, 0.2503], ["H", 0.5, 0.8333, 0.2503], ["H", 0.6667, 0.6667, 0.2503], ["H", 0.6667, 0.1667, 0.2503], ["H", 0.8333, 0.5, 0.2503], ["H", 0.0, 0.8333, 0.2503], ["H", 1.0, 0.3333, 0.2503], ["O", 0.3859, 0.8781, 0.8558], ["O", 0.9462, 0.0412, 0.7097], ["O", 0.8785, 0.9126, 0.8151], ["O", 0.9516, 0.8421, 0.7273], ["B", 0.1936, 0.9934, 0.7895], ["O", 0.3955, 0.1262, 0.7301], ["B", 0.8367, 0.1398, 0.6464], ["O", 0.0338, 0.2142, 0.9481], ["O", 0.0423, 0.1138, 0.9038], ["O", 0.8582, 0.7978, 0.6096], ["O", 0.7014, 0.2491, 0.8738], ["O", 0.8312, 0.4334, 0.7053], ["B", 0.6473, 0.4321, 0.8109], ["B", 0.8424, 0.7988, 0.8323], ["O", 0.3448, 0.3194, 0.7692], ["Si", 0.5701, 0.0637, 0.652], ["O", 0.6063, 0.2229, 0.6586], ["B", 0.3453, 0.798, 0.7766], ["O", 0.4084, 0.6552, 0.9224], ["O", 0.2057, 0.3228, 0.6195], ["O", 0.0676, 0.5358, 0.9637], ["O", 0.4761, 0.9544, 0.9618], ["O", 0.3321, 0.9955, 0.9203], ["O", 0.1058, 0.2192, 0.7584], ["B", 0.3537, 0.3609, 0.9438], ["O", 0.3381, 0.4558, 0.6661], ["O", 0.3117, 0.6959, 0.9651], ["B", 0.1693, 0.6714, 0.9623], ["O", 0.8076, 0.6166, 0.7481], ["O", 0.9049, 0.2501, 0.7134], ["B", 0.4982, 0.1502, 0.7489], ["Si", 0.8704, 0.0201, 0.9052], ["O", 0.9303, 0.7477, 0.8361], ["O", 0.2903, 0.0143, 0.6693], ["Si", 0.152, 0.5678, 0.6408], ["B", 0.49, 0.755, 0.9036], ["O", 0.5018, 0.2061, 0.7745], ["O", 0.0356, 0.0799, 0.6175], ["O", 0.7218, 0.7413, 0.8468], ["O", 0.4835, 0.4338, 0.9334], ["O", 0.0572, 0.5032, 0.7371], ["O", 0.6123, 0.9013, 0.8344], ["O", 0.9678, 0.208, 0.7963], ["O", 0.7284, 0.1265, 0.7848], ["O", 0.8294, 0.1276, 0.9195], ["B", 0.7701, 0.8033, 0.6301], ["Si", 0.3467, 0.4695, 0.6329], ["O", 0.1942, 0.7239, 0.649], ["O", 0.7651, 0.7626, 0.777], ["B", 0.1903, 0.0444, 0.6629], ["O", 0.4657, 0.9596, 0.676], ["O", 0.5323, 0.7356, 0.8785], ["O", 0.206, 0.9962, 0.7616], ["O", 0.6083, 0.1313, 0.7431], ["B", 0.2376, 0.3319, 0.759], ["O", 0.4078, 0.8689, 0.8002], ["B", 0.3226, 0.8113, 0.7265], ["O", 0.4859, 0.4971, 0.6188], ["O", 0.0215, 0.5011, 0.6206], ["O", 0.2445, 0.9634, 0.875], ["O", 0.1625, 0.0558, 0.7178], ["B", 0.114, 0.78, 0.6396], ["Si", 0.4549, 0.0701, 0.9435], ["O", 0.8225, 0.642, 0.6997], ["O", 0.6795, 0.4174, 0.9089], ["Si", 0.6482, 0.4879, 0.9355], ["B", 0.9487, 0.8342, 0.6592], ["B", 0.2616, 0.8771, 0.8575], ["B", 0.3435, 0.9469, 0.6843], ["B", 0.7183, 0.1927, 0.7618], ["O", 0.5032, 0.3666, 0.8129], ["O", 0.8619, 0.8032, 0.9693], ["O", 0.737, 0.6546, 0.9306], ["B", 0.995, 0.1435, 0.7752], ["O", 0.3067, 0.6819, 0.722], ["O", 0.6589, 0.8133, 0.6217], ["O", 0.1517, 0.784, 0.9643], ["O", 0.8508, 0.1918, 0.6206], ["O", 0.2728, 0.1104, 0.8054], ["B", 0.7646, 0.6397, 0.7731], ["O", 0.2498, 0.2652, 0.9272], ["O", 0.0942, 0.8698, 0.8004], ["O", 0.9533, 0.1771, 0.6626], ["O", 0.8397, 0.8967, 0.9268], ["O", 0.5846, 0.7824, 0.9644], ["O", 0.1536, 0.3063, 0.6962], ["B", 0.2085, 0.4125, 0.6778], ["B", 0.1475, 0.1801, 0.6297], ["B", 0.0621, 0.8056, 0.8258], ["O", 0.8242, 0.2236, 0.8296], ["O", 0.5348, 0.8836, 0.9165], ["O", 0.7924, 0.965, 0.8761], ["B", 0.2557, 0.0592, 0.7365], ["O", 0.6798, 0.3838, 0.6204], ["O", 0.1339, 0.4731, 0.668], ["Si", 0.663, 0.8382, 0.8593], ["O", 0.2783, 0.8712, 0.7074], ["O", 0.9127, 0.0043, 0.7696], ["O", 0.5033, 0.013, 0.6216], ["O", 0.6872, 0.4587, 0.9666], ["B", 0.1088, 0.1981, 0.9261], ["O", 0.269, 0.4568, 0.7481], ["O", 0.2328, 0.1679, 0.6484], ["O", 0.0506, 0.9637, 0.6679], ["O", 0.3666, 0.8724, 0.7523], ["O", 0.4213, 0.1595, 0.9656], ["O", 0.7203, 0.5405, 0.7933], ["O", 0.332, 0.3817, 0.9713], ["Si", 0.4891, 0.9371, 0.829], ["Si", 0.4658, 0.7905, 0.9462], ["Si", 0.9852, 0.1886, 0.6957], ["O", 0.7104, 0.0569, 0.6584], ["B", 0.8095, 0.7833, 0.9424], ["O", 0.2583, 0.6554, 0.7756], ["B", 0.0175, 0.9769, 0.7181], ["O", 0.2957, 0.5848, 0.623], ["O", 0.822, 0.3264, 0.7567], ["O", 0.8154, 0.8118, 0.6568], ["B", 0.3426, 0.0487, 0.8942], ["Si", 0.6089, 0.2562, 0.899], ["O", 0.5503, 0.105, 0.8293], ["O", 0.7163, 0.3847, 0.8269], ["Si", 0.4018, 0.2497, 0.7911], ["O", 0.1576, 0.869, 0.6179], ["B", 0.6693, 0.355, 0.648], ["B", 0.8394, 0.1861, 0.8037], ["Si", 0.2178, 0.5685, 0.7461], ["B", 0.8602, 0.703, 0.7251], ["Si", 0.9039, 0.382, 0.7274], ["B", 0.8936, 0.1853, 0.944], ["O", 0.9901, 0.7396, 0.6528], ["O", 0.8251, 0.2063, 0.9644], ["O", 0.1586, 0.7895, 0.84], ["O", 0.5986, 0.1716, 0.9272], ["B", 0.8518, 0.893, 0.7873], ["O", 0.7214, 0.4682, 0.6658], ["B", 0.7892, 0.5111, 0.6903], ["Si", 0.6934, 0.2399, 0.8403], ["O", 0.4478, 0.1799, 0.887]]}, "structure_after_r2scan": {"lattice_angstrom": [[9.567, 5.524, 0.0], [-9.567, 5.524, 0.0], [0.0, 0.0, 48.145]], "sites_fractional": [["Ga", 0.9999, 0.4997, 0.5836], ["Ga", 0.1672, 0.8368, 0.5823], ["Ga", 0.9905, 0.9861, 0.5856], ["Ga", 0.164, 0.3283, 0.5799], ["Ga", 0.3315, 0.6624, 0.5822], ["Ga", 0.3336, 0.1646, 0.5755], ["Ga", 0.5015, 0.4993, 0.5814], ["Ga", 0.665, 0.8292, 0.5838], ["Ga", 0.504, 0.0038, 0.5842], ["Ga", 0.6709, 0.3361, 0.5841], ["Ga", 0.8347, 0.6758, 0.5819], ["Ga", 0.8345, 0.165, 0.5839], ["N", 0.1689, 0.6686, 0.5703], ["N", 0.3371, 0.9995, 0.5689], ["N", 0.1657, 0.1626, 0.5684], ["N", 0.3316, 0.498, 0.5687], ["N", 0.4975, 0.8319, 0.5711], ["N", 0.5019, 0.3325, 0.5692], ["N", 0.6627, 0.6635, 0.5682], ["N", 0.8314, 0.9977, 0.5701], ["N", 0.6694, 0.1696, 0.57], ["N", 0.837, 0.5059, 0.5703], ["N", 0.0054, 0.8359, 0.5675], ["N", 0.0004, 0.3337, 0.5694], ["Ga", 0.1666, 0.6669, 0.5293], ["Ga", 0.3339, 0.998, 0.5282], ["Ga", 0.1645, 0.1651, 0.5281], ["Ga", 0.3334, 0.5002, 0.5284], ["Ga", 0.5003, 0.8334, 0.5297], ["Ga", 0.5022, 0.3348, 0.5282], ["Ga", 0.6668, 0.6671, 0.5285], ["Ga", 0.8334, 0.9998, 0.5298], ["Ga", 0.6674, 0.1673, 0.5296], ["Ga", 0.8343, 0.5016, 0.5295], ["Ga", 0.0006, 0.8344, 0.5283], ["Ga", 0.999, 0.3333, 0.5289], ["N", 0.0, 0.5, 0.5155], ["N", 0.1667, 0.8333, 0.5155], ["N", 0.0, 0.0, 0.5155], ["N", 0.1667, 0.3333, 0.5155], ["N", 0.3333, 0.6667, 0.5155], ["N", 0.3333, 0.1667, 0.5155], ["N", 0.5, 0.5, 0.5155], ["N", 0.6667, 0.8333, 0.5155], ["N", 0.5, 0.0, 0.5155], ["N", 0.6667, 0.3333, 0.5155], ["N", 0.8333, 0.6667, 0.5155], ["N", 0.8333, 0.1667, 0.5155], ["Ga", 0.0, 0.5, 0.4749], ["Ga", 0.1667, 0.8333, 0.4749], ["Ga", 0.0, 0.0, 0.4749], ["Ga", 0.1667, 0.3333, 0.4749], ["Ga", 0.3333, 0.6667, 0.4749], ["Ga", 0.3333, 0.1667, 0.4749], ["Ga", 0.5, 0.5, 0.4749], ["Ga", 0.6667, 0.8333, 0.4749], ["Ga", 0.5, 0.0, 0.4749], ["Ga", 0.6667, 0.3333, 0.4749], ["Ga", 0.8333, 0.6667, 0.4749], ["Ga", 0.8333, 0.1667, 0.4749], ["N", 0.1667, 0.6667, 0.4616], ["N", 0.3333, 1.0, 0.4616], ["N", 0.1667, 0.1667, 0.4616], ["N", 0.3333, 0.5, 0.4616], ["N", 0.5, 0.8333, 0.4616], ["N", 0.5, 0.3333, 0.4616], ["N", 0.6667, 0.6667, 0.4616], ["N", 0.8333, 1.0, 0.4616], ["N", 0.6667, 0.1667, 0.4616], ["N", 0.8333, 0.5, 0.4616], ["N", 0.0, 0.8333, 0.4616], ["N", 1.0, 0.3333, 0.4616], ["Ga", 0.1667, 0.6667, 0.4209], ["Ga", 0.3333, 1.0, 0.4209], ["Ga", 0.1667, 0.1667, 0.4209], ["Ga", 0.3333, 0.5, 0.4209], ["Ga", 0.5, 0.8333, 0.4209], ["Ga", 0.5, 0.3333, 0.4209], ["Ga", 0.6667, 0.6667, 0.4209], ["Ga", 0.8333, 1.0, 0.4209], ["Ga", 0.6667, 0.1667, 0.4209], ["Ga", 0.8333, 0.5, 0.4209], ["Ga", 0.0, 0.8333, 0.4209], ["Ga", 1.0, 0.3333, 0.4209], ["N", 0.0, 0.5, 0.4076], ["N", 0.1667, 0.8333, 0.4076], ["N", 0.0, 0.0, 0.4076], ["N", 0.1667, 0.3333, 0.4076], ["N", 0.3333, 0.6667, 0.4076], ["N", 0.3333, 0.1667, 0.4076], ["N", 0.5, 0.5, 0.4076], ["N", 0.6667, 0.8333, 0.4076], ["N", 0.5, 0.0, 0.4076], ["N", 0.6667, 0.3333, 0.4076], ["N", 0.8333, 0.6667, 0.4076], ["N", 0.8333, 0.1667, 0.4076], ["Ga", 0.0, 0.5, 0.367], ["Ga", 0.1667, 0.8333, 0.367], ["Ga", 0.0, 0.0, 0.367], ["Ga", 0.1667, 0.3333, 0.367], ["Ga", 0.3333, 0.6667, 0.367], ["Ga", 0.3333, 0.1667, 0.367], ["Ga", 0.5, 0.5, 0.367], ["Ga", 0.6667, 0.8333, 0.367], ["Ga", 0.5, 0.0, 0.367], ["Ga", 0.6667, 0.3333, 0.367], ["Ga", 0.8333, 0.6667, 0.367], ["Ga", 0.8333, 0.1667, 0.367], ["N", 0.1667, 0.6667, 0.3537], ["N", 0.3333, 1.0, 0.3537], ["N", 0.1667, 0.1667, 0.3537], ["N", 0.3333, 0.5, 0.3537], ["N", 0.5, 0.8333, 0.3537], ["N", 0.5, 0.3333, 0.3537], ["N", 0.6667, 0.6667, 0.3537], ["N", 0.8333, 1.0, 0.3537], ["N", 0.6667, 0.1667, 0.3537], ["N", 0.8333, 0.5, 0.3537], ["N", 0.0, 0.8333, 0.3537], ["N", 1.0, 0.3333, 0.3537], ["H", 0.3333, 1.0, 0.3325], ["H", 0.1667, 0.1667, 0.3325], ["H", 0.3333, 0.5, 0.3325], ["H", 0.5, 0.8333, 0.3325], ["H", 0.6667, 0.6667, 0.3325], ["H", 0.6667, 0.1667, 0.3325], ["H", 0.8333, 0.5, 0.3325], ["H", 0.0, 0.8333, 0.3325], ["H", 1.0, 0.3333, 0.3325], ["Ga", 0.0043, 0.4997, 0.9999], ["Ga", 0.1614, 0.8284, 0.0016], ["Ga", 0.9826, 0.9774, 0.9995], ["Ga", 0.1764, 0.3338, 0.998], ["Ga", 0.3316, 0.6718, 0.004], ["Ga", 0.3456, 0.1684, 1.0], ["Ga", 0.487, 0.495, 0.0009], ["Ga", 0.6573, 0.8287, 0.9996], ["Ga", 0.4996, 0.0001, 0.0018], ["Ga", 0.6581, 0.3414, 0.9974], ["Ga", 0.8223, 0.6609, 0.9965], ["Ga", 0.8337, 0.1727, 0.001], ["N", 0.1645, 0.6663, 0.0161], ["N", 0.3301, 0.9967, 0.0135], ["N", 0.1629, 0.1557, 0.0088], ["N", 0.3282, 0.504, 0.015], ["N", 0.4991, 0.8366, 0.0154], ["N", 0.4974, 0.3381, 0.015], ["N", 0.6588, 0.6623, 0.0124], ["N", 0.8279, 0.9987, 0.0119], ["N", 0.6647, 0.1728, 0.0127], ["N", 0.8356, 0.4985, 0.012], ["N", 0.9946, 0.8239, 0.0143], ["N", 0.0087, 0.3336, 0.0126], ["Ga", 0.1658, 0.6664, 0.0552], ["Ga", 0.3325, 0.9991, 0.0541], ["Ga", 0.166, 0.165, 0.0526], ["Ga", 0.3327, 0.5004, 0.0548], ["Ga", 0.5004, 0.834, 0.055], ["Ga", 0.5009, 0.3344, 0.0546], ["Ga", 0.6662, 0.6658, 0.0532], ["Ga", 0.8323, 0.9997, 0.0534], ["Ga", 0.6664, 0.1686, 0.0534], ["Ga", 0.8339, 0.5003, 0.0527], ["Ga", 0.999, 0.8312, 0.0541], ["Ga", 0.0024, 0.3347, 0.0534], ["N", 0.0, 0.5, 0.0672], ["N", 0.1667, 0.8333, 0.0672], ["N", 0.0, 0.0, 0.0672], ["N", 0.1667, 0.3333, 0.0672], ["N", 0.3333, 0.6667, 0.0672], ["N", 0.3333, 0.1667, 0.0672], ["N", 0.5, 0.5, 0.0672], ["N", 0.6667, 0.8333, 0.0672], ["N", 0.5, 0.0, 0.0672], ["N", 0.6667, 0.3333, 0.0672], ["N", 0.8333, 0.6667, 0.0672], ["N", 0.8333, 0.1667, 0.0672], ["Ga", 0.0, 0.5, 0.1079], ["Ga", 0.1667, 0.8333, 0.1079], ["Ga", 0.0, 0.0, 0.1079], ["Ga", 0.1667, 0.3333, 0.1079], ["Ga", 0.3333, 0.6667, 0.1079], ["Ga", 0.3333, 0.1667, 0.1079], ["Ga", 0.5, 0.5, 0.1079], ["Ga", 0.6667, 0.8333, 0.1079], ["Ga", 0.5, 0.0, 0.1079], ["Ga", 0.6667, 0.3333, 0.1079], ["Ga", 0.8333, 0.6667, 0.1079], ["Ga", 0.8333, 0.1667, 0.1079], ["N", 0.1667, 0.6667, 0.1212], ["N", 0.3333, 1.0, 0.1212], ["N", 0.1667, 0.1667, 0.1212], ["N", 0.3333, 0.5, 0.1212], ["N", 0.5, 0.8333, 0.1212], ["N", 0.5, 0.3333, 0.1212], ["N", 0.6667, 0.6667, 0.1212], ["N", 0.8333, 1.0, 0.1212], ["N", 0.6667, 0.1667, 0.1212], ["N", 0.8333, 0.5, 0.1212], ["N", 0.0, 0.8333, 0.1212], ["N", 1.0, 0.3333, 0.1212], ["Ga", 0.1667, 0.6667, 0.1618], ["Ga", 0.3333, 1.0, 0.1618], ["Ga", 0.1667, 0.1667, 0.1618], ["Ga", 0.3333, 0.5, 0.1618], ["Ga", 0.5, 0.8333, 0.1618], ["Ga", 0.5, 0.3333, 0.1618], ["Ga", 0.6667, 0.6667, 0.1618], ["Ga", 0.8333, 1.0, 0.1618], ["Ga", 0.6667, 0.1667, 0.1618], ["Ga", 0.8333, 0.5, 0.1618], ["Ga", 0.0, 0.8333, 0.1618], ["Ga", 1.0, 0.3333, 0.1618], ["N", 0.0, 0.5, 0.1751], ["N", 0.1667, 0.8333, 0.1751], ["N", 0.0, 0.0, 0.1751], ["N", 0.1667, 0.3333, 0.1751], ["N", 0.3333, 0.6667, 0.1751], ["N", 0.3333, 0.1667, 0.1751], ["N", 0.5, 0.5, 0.1751], ["N", 0.6667, 0.8333, 0.1751], ["N", 0.5, 0.0, 0.1751], ["N", 0.6667, 0.3333, 0.1751], ["N", 0.8333, 0.6667, 0.1751], ["N", 0.8333, 0.1667, 0.1751], ["Ga", 0.0, 0.5, 0.2158], ["Ga", 0.1667, 0.8333, 0.2158], ["Ga", 0.0, 0.0, 0.2158], ["Ga", 0.1667, 0.3333, 0.2158], ["Ga", 0.3333, 0.6667, 0.2158], ["Ga", 0.3333, 0.1667, 0.2158], ["Ga", 0.5, 0.5, 0.2158], ["Ga", 0.6667, 0.8333, 0.2158], ["Ga", 0.5, 0.0, 0.2158], ["Ga", 0.6667, 0.3333, 0.2158], ["Ga", 0.8333, 0.6667, 0.2158], ["Ga", 0.8333, 0.1667, 0.2158], ["N", 0.1667, 0.6667, 0.2291], ["N", 0.3333, 1.0, 0.2291], ["N", 0.1667, 0.1667, 0.2291], ["N", 0.3333, 0.5, 0.2291], ["N", 0.5, 0.8333, 0.2291], ["N", 0.5, 0.3333, 0.2291], ["N", 0.6667, 0.6667, 0.2291], ["N", 0.8333, 1.0, 0.2291], ["N", 0.6667, 0.1667, 0.2291], ["N", 0.8333, 0.5, 0.2291], ["N", 0.0, 0.8333, 0.2291], ["N", 1.0, 0.3333, 0.2291], ["H", 0.3333, 1.0, 0.2503], ["H", 0.1667, 0.1667, 0.2503], ["H", 0.3333, 0.5, 0.2503], ["H", 0.5, 0.8333, 0.2503], ["H", 0.6667, 0.6667, 0.2503], ["H", 0.6667, 0.1667, 0.2503], ["H", 0.8333, 0.5, 0.2503], ["H", 0.0, 0.8333, 0.2503], ["H", 1.0, 0.3333, 0.2503], ["O", 0.3855, 0.9071, 0.8625], ["O", 0.9163, 0.0709, 0.7126], ["O", 0.904, 0.9284, 0.8108], ["O", 0.8466, 0.8396, 0.7259], ["B", 0.1733, 0.0353, 0.8021], ["O", 0.3142, 0.1522, 0.7421], ["B", 0.8306, 0.1564, 0.6468], ["O", 0.0489, 0.2422, 0.9477], ["O", 0.0576, 0.1404, 0.9036], ["O", 0.856, 0.7955, 0.6111], ["O", 0.7059, 0.2833, 0.8732], ["O", 0.8427, 0.4783, 0.6971], ["B", 0.6144, 0.472, 0.8161], ["B", 0.8521, 0.8247, 0.8307], ["O", 0.3174, 0.4019, 0.7802], ["Si", 0.5593, 0.0753, 0.6514], ["O", 0.5897, 0.2332, 0.6574], ["B", 0.3273, 0.8221, 0.7836], ["O", 0.4128, 0.6731, 0.9215], ["O", 0.202, 0.3307, 0.6198], ["O", 0.0743, 0.5401, 0.964], ["O", 0.49, 0.9694, 0.9622], ["O", 0.3507, 0.0407, 0.9259], ["O", 0.0956, 0.2301, 0.7636], ["B", 0.3677, 0.3885, 0.9431], ["O", 0.3365, 0.4628, 0.6665], ["O", 0.3177, 0.7088, 0.9651], ["B", 0.1721, 0.6771, 0.9621], ["O", 0.7144, 0.6206, 0.7496], ["O", 0.9181, 0.3045, 0.7142], ["B", 0.4387, 0.2012, 0.7555], ["Si", 0.8858, 0.0497, 0.905], ["O", 0.9306, 0.7712, 0.8404], ["O", 0.2814, 0.0358, 0.675], ["Si", 0.1528, 0.5808, 0.6417], ["B", 0.4986, 0.775, 0.9034], ["O", 0.4611, 0.2671, 0.7806], ["O", 0.0346, 0.0856, 0.6183], ["O", 0.7239, 0.78, 0.842], ["O", 0.4985, 0.4681, 0.9334], ["O", 0.0327, 0.5633, 0.7376], ["O", 0.6149, 0.9464, 0.8385], ["O", 0.932, 0.2685, 0.7864], ["O", 0.6885, 0.1944, 0.7814], ["O", 0.8496, 0.1633, 0.9179], ["B", 0.7701, 0.8095, 0.6307], ["Si", 0.344, 0.4772, 0.6334], ["O", 0.1896, 0.734, 0.6508], ["O", 0.7229, 0.7961, 0.7786], ["B", 0.1844, 0.0661, 0.6671], ["O", 0.4553, 0.974, 0.6755], ["O", 0.5453, 0.7592, 0.8785], ["O", 0.1437, 0.9957, 0.775], ["O", 0.5481, 0.1966, 0.7438], ["B", 0.2024, 0.3676, 0.7648], ["O", 0.3882, 0.8744, 0.8085], ["B", 0.3336, 0.8578, 0.7341], ["O", 0.4812, 0.5012, 0.619], ["O", 0.0238, 0.5135, 0.6211], ["O", 0.2534, 0.0021, 0.8817], ["O", 0.0838, 0.0152, 0.7288], ["B", 0.1135, 0.795, 0.6417], ["Si", 0.488, 0.0993, 0.9454], ["O", 0.7481, 0.6295, 0.7012], ["O", 0.6995, 0.4468, 0.9122], ["Si", 0.6635, 0.5256, 0.9363], ["B", 0.951, 0.8607, 0.662], ["B", 0.2595, 0.8991, 0.8673], ["B", 0.3502, 0.9794, 0.6885], ["B", 0.6736, 0.2539, 0.7577], ["O", 0.4738, 0.4168, 0.8215], ["O", 0.8705, 0.8271, 0.9698], ["O", 0.7517, 0.6906, 0.9297], ["B", 0.9645, 0.1779, 0.7742], ["O", 0.2987, 0.7223, 0.7285], ["O", 0.6588, 0.8185, 0.6217], ["O", 0.1501, 0.7867, 0.964], ["O", 0.8504, 0.2008, 0.6202], ["O", 0.2325, 0.1716, 0.811], ["B", 0.7054, 0.6644, 0.7757], ["O", 0.2652, 0.3017, 0.9252], ["O", 0.1556, 0.9368, 0.8212], ["O", 0.9439, 0.2022, 0.6643], ["O", 0.8532, 0.9345, 0.9288], ["O", 0.5884, 0.79, 0.9643], ["O", 0.1492, 0.3169, 0.697], ["B", 0.2084, 0.4232, 0.6786], ["B", 0.1444, 0.1891, 0.6305], ["B", 0.0723, 0.8318, 0.8388], ["O", 0.8041, 0.267, 0.8249], ["O", 0.5453, 0.9021, 0.9171], ["O", 0.8071, 0.9872, 0.8763], ["B", 0.1798, 0.0573, 0.7491], ["O", 0.6799, 0.3938, 0.6191], ["O", 0.1387, 0.4894, 0.669], ["Si", 0.6712, 0.8698, 0.8592], ["O", 0.3167, 0.9367, 0.715], ["O", 0.8689, 0.0385, 0.7722], ["O", 0.4947, 0.0218, 0.621], ["O", 0.6987, 0.5013, 0.9683], ["B", 0.124, 0.2288, 0.9253], ["O", 0.196, 0.4677, 0.75], ["O", 0.2277, 0.1826, 0.6504], ["O", 0.0442, 0.9896, 0.6723], ["O", 0.3692, 0.9091, 0.7608], ["O", 0.4797, 0.1963, 0.9703], ["O", 0.6839, 0.58, 0.7979], ["O", 0.3433, 0.3888, 0.9712], ["Si", 0.4793, 0.9649, 0.8346], ["Si", 0.4727, 0.8045, 0.9462], ["Si", 0.9768, 0.2189, 0.6973], ["O", 0.7018, 0.0736, 0.658], ["B", 0.8225, 0.8165, 0.9428], ["O", 0.2237, 0.6843, 0.7802], ["B", 0.9484, 0.9743, 0.7224], ["O", 0.2953, 0.5946, 0.6236], ["O", 0.7832, 0.3749, 0.7485], ["O", 0.8169, 0.8316, 0.6575], ["B", 0.3553, 0.0912, 0.8995], ["Si", 0.6249, 0.2886, 0.9005], ["O", 0.5313, 0.1309, 0.8324], ["O", 0.6837, 0.4157, 0.8293], ["Si", 0.3653, 0.3111, 0.7989], ["O", 0.1526, 0.8744, 0.6186], ["B", 0.6521, 0.365, 0.6465], ["B", 0.8073, 0.2432, 0.7974], ["Si", 0.1853, 0.6065, 0.7497], ["B", 0.7715, 0.6984, 0.7257], ["Si", 0.896, 0.4319, 0.7239], ["B", 0.9068, 0.2088, 0.9437], ["O", 0.9985, 0.7696, 0.6569], ["O", 0.8304, 0.212, 0.9646], ["O", 0.1381, 0.7903, 0.8572], ["O", 0.6229, 0.194, 0.9266], ["B", 0.8305, 0.9207, 0.7872], ["O", 0.6845, 0.4765, 0.6638], ["B", 0.7567, 0.5258, 0.6878], ["Si", 0.676, 0.2736, 0.8401], ["O", 0.4601, 0.2206, 0.8916]]}, "definitions": "The barrier for holes is the channel's valence edge less the insulator's, and that for electrons is the insulator's conduction edge less the channel's. By our own rule, the glass's valence edge passes over one filled level for every 20 anions, which in oxides usually puts it 0.2 to 0.7 eV under the highest, and with nitrogen can put it further. Its conduction edge passes over up to as many empty levels that are spread over fewer than ten atoms.", "run_times": ["r²SCAN and HSE06 on the channel's crystal (4 atoms): 11 s on 16 vCPUs (Intel Xeon).", "melt, quench and vibrations of the glass with PET-MAD, 6 runs (122 atoms): 3,796 to 4,009 s each on 4 vCPUs (AMD EPYC).", "r²SCAN relaxation of the glass in the DFT code, 6 runs (122 atoms): 417 to 1,192 s each on 16 vCPUs (AMD EPYC, Intel Xeon).", "levels of the glass in the DFT code, once with HSE06 and twice with dielectric-dependent PBE0, 6 runs (122 atoms): 204 to 392 s each on 16 vCPUs (AMD EPYC).", "melt and quench of the insulator on the channel with PET-MAD, 10 runs (307 atoms): 1,532 to 2,630 s each on 16 vCPUs (AMD EPYC).", "r²SCAN relaxation of the stack in the DFT code, 10 runs (397 atoms): 406 to 893 s each on 16 vCPUs (AMD EPYC, Intel Xeon)."]}